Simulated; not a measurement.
{"formula": "CuWO4", "space_group": "P-1", "property": "electric field gradients and quadrupole couplings", "method": {"name": "r²SCAN+U (U = 3 eV on Cu and 3 eV on W)", "program": "dft", "known_error": "In our tests on 74 crystals, none a known magnet or with a U, 83 quadrupole couplings lay typically 10% from the measured ones, but small ones can be far off, and in four salts with nearly degenerate d orbitals Fe's Mössbauer splittings were mostly 1.6 to 3 times too large."}, "notes": ["The gradients are for atoms at rest. Vzz is the tensor's principal value of largest size. A coupling is the size of eQVzz/h, for the isotope's tabulated quadrupole moment Q (Stone, IAEA, INDC(NDS)-0833, 2021). A site's number counts its element's sites in the structure's order.", "Spin–orbit coupling is left out, which can move the gradients at and beside W. In our tests it moved some heavy elements' by next to nothing, and Bi's in Bi₂Se₃ by over half.", "We haven't compared a gradient at W with measurement, so the known error doesn't cover it.", "The gradients are those of the magnetic state, whose order, uneven filling of the orbitals or slight distortion can give a site a gradient or an asymmetry that the structure's symmetry forbids. Where it makes a site's atoms differ, the largest is given. An NQR line leaves out the hyperfine field of that order, which would split it.", "The remaining notes are on the crystal's structure and ground state.", "A crystal with this formula and space group has been made, but this one began from another, predicted structure, and needn't have the same arrangement of atoms.", "In our tests on ten oxides and oxychlorides of divalent Cu, the gap in r²SCAN with a U missed measured ones by 0.4 eV on average, and was from 1.0 too narrow to 0.4 too wide.", "r²SCAN+U can choose the wrong magnetic order, or give one to a crystal that really has none."], "caution": "Some of these results are doubtful; see the notes after them.", "values": {"sites": {"Cu": {"Vzz_1e21_V_per_m2": -15.2, "asymmetry": 0.08, "Vzz_axis": "at 86° to its shortest bond (to O)", "isotope": "63Cu", "quadrupole_coupling_size_MHz": 80.6, "highest_NQR_line_MHz": 40.4}, "W": {"Vzz_1e21_V_per_m2": -21.0, "asymmetry": 0.75}, "O1": {"Vzz_1e21_V_per_m2": -3.67, "asymmetry": 0.46, "isotope": "17O", "quadrupole_coupling_size_MHz": 2.27, "highest_NQR_line_MHz": 0.655}, "O2": {"Vzz_1e21_V_per_m2": 3.1, "asymmetry": 0.95, "isotope": "17O", "quadrupole_coupling_size_MHz": 1.92, "highest_NQR_line_MHz": 0.513}, "O3": {"Vzz_1e21_V_per_m2": 3.1, "asymmetry": 0.57, "isotope": "17O", "quadrupole_coupling_size_MHz": 1.92, "highest_NQR_line_MHz": 0.545}, "O4": {"Vzz_1e21_V_per_m2": -3.32, "asymmetry": 0.74, "isotope": "17O", "quadrupole_coupling_size_MHz": 2.06, "highest_NQR_line_MHz": 0.569}}}, "structure": {"cell": {"a": 4.916, "b": 5.897, "c": 6.545, "alpha": 74.11, "beta": 91.92, "gamma": 71.17}, "sites": [["Cu", "2i", 0.1528, 0.2911, 0.1913], ["W", "2i", 0.3284, 0.3461, 0.6413], ["O", "2i", 0.0508, 0.2834, 0.4802], ["O", "2i", 0.1548, 0.3784, 0.8837], ["O", "2i", 0.4149, 0.956, 0.2553], ["O", "2i", 0.4509, 0.447, 0.344]], "relaxed_in": "r²SCAN+U (U = 3 eV on Cu and 3 eV on W)", "starting_structure": "a calculated one from the Alexandria database"}, "ground_state": {"method": "r²SCAN+U", "program": "dft", "energy_above_hull_meV_per_atom": 45, "magnetic_order": "antiferromagnetic"}, "notes_on_the_results": {"notes": ["By Löwdin's projections, Cu's d orbitals hold 9.23 electrons, and dxy + dx²−y² − (dxz + dyz)/2 − dz² is −0.67, with z along the axis of Vzz. These counts move charge from anions to cations, so they compare only between sites with like neighbours, and to about 0.03 electron. A positive imbalance makes Vzz more positive, but uneven p orbitals, which aren't counted, often outweigh it.", "Where the asymmetry is near 1, Vzz's sign and axis say little.", "The remaining notes are on the crystal's structure and ground state.", "The crystal lies 45 meV per atom above another structure of this formula, a measured one (COD 2101692) in space group P-1 too but with its atoms arranged differently.", "The electrons with a U may settle in several states, and this is the lowest that a search found in this cell."]}, "run_times": {"this_property": ["r²SCAN+U single point with electric field gradients (12 atoms, 240 k-points, spin-polarised): 36 s on 16 vCPUs (AMD EPYC).", "r²SCAN+U single point (12 atoms, 240 k-points, spin-polarised): 52 s on 16 vCPUs (AMD EPYC).", "Together these used 23 vCPU-minutes."]}}